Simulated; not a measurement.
{"formula": "Li2ScNpO6", "space_group": "R3", "property": "spin–orbit splittings at the band edges", "method": {"name": "r²SCAN with spin–orbit coupling", "program": "dft", "known_error": "In our tests on 11 semiconductors with no atom heavier than tellurium, r²SCAN's split-off energies were typically 5% under the measured ones (in Carrier and Wei, arXiv:cond-mat/0403409), while its gaps are usually too narrow, and its spin splittings have had only one test against measurement (Sakano et al., arXiv:1205.3005)."}, "notes": ["The bands, and so the gap, were made self-consistent with spin–orbit coupling, with no atom moved.", "Coordinates of k are in the reciprocal axes of the conventional cell.", "The remaining notes are on the crystal's structure and ground state.", "Where empty 5f levels set the gap, that in r²SCAN can be far narrower than a hybrid functional's, and we haven't tested it against measurement.", "With spin–orbit coupling a gap in r²SCAN is usually too narrow, so it needn't be nearer the real one than the gap without."], "values": {"r²SCAN_gap_without_the_coupling_eV": 1.25, "r²SCAN_gap_with_the_coupling_eV": 1.02, "valence_top_at": "near k = (0.3, −0.02, 0.76)", "conduction_bottom_at": "near k = (0.44, 0, 0.94)", "valence_spin_splitting_meV": 47, "conduction_spin_splitting_meV": 23}, "structure": {"cell": {"a": 5.252, "c": 14.225}, "sites": [["Li", "3a", 0, 0, 0], ["Li", "3a", 0, 0, 0.4888], ["Sc", "3a", 0, 0, 0.2108], ["Np", "3a", 0, 0, 0.7072], ["O", "9b", 0.0334, 0.3383, 0.7832], ["O", "9b", 0.0374, 0.6829, 0.288]], "relaxed_in": "r²SCAN", "starting_structure": "a calculated one from the Alexandria database"}, "ground_state": {"method": "r²SCAN", "program": "dft", "energy_above_hull_meV_per_atom": 67, "magnetic_order": "none"}, "notes_on_the_results": {"notes": ["Without the coupling, neither edge is a threefold level that lies clear of the other bands, so no split-off energy is given.", "Spins at the valence edge: the band's two branches lie 47 meV apart. The edge is a valley away from the k-points at which time reversal makes them meet, so it has no linear coefficient. Of such points the band comes nearest to the edge at the zone-boundary point k = (0.5, 0, 0.5), 78 meV lower, near which its branches part by 2αk, with α of 0.23 eV Å roughly along [1 0 0], 0.08 along [2 1 −2], and next to nothing at right angles to both.", "Spins at the conduction edge: the band's two branches lie 23 meV apart. The edge is a valley away from the k-points at which time reversal makes them meet, so it has no linear coefficient. Of such points the band comes nearest to the edge at the zone-boundary point k = (0.5, 0, 0.5), 7.1 meV higher, near which its branches part by 2αk, with α of 0.07 eV Å along [2 1 −2] and under 0.05 across it."]}, "run_times": {"this_property": ["r²SCAN+SOC single point with band energies (10 atoms, 98 k-points, with a search for the band edges over many further k-points): 36 s on 16 vCPUs (AMD EPYC)."]}}